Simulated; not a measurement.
{"formula": "Lu2Rh2O7", "space_group": "Fd-3m", "property": "relaxed structure and formation energy", "method": {"name": "r²SCAN", "program": "dft", "known_error": "On oxides and halides in our tests, it missed measured formation enthalpies by 0.07 eV per atom and volumes by 1% on average. Its competing phases and elements may have used any of our builds. Put on one zero, their energies agreed within 0.13 meV per atom in nine of ten, but about one magnetic run in fifty ended in another state."}, "notes": ["A learned potential took the relaxation's first steps, and DFT finished it. No distortion of lower symmetry was looked for, except any that an order of spins or orbitals brings, so the crystal may be unstable against one.", "The hull is built from a list of measured and predicted phases of these elements, in the same method. Most of those were relaxed by a learned potential and then loosely by DFT, which in a few left the potential's cell as it was.", "In our tests the cohesive energies of 22 transition metals missed by 0.4 eV per atom on average, and a compound carries its elements' errors in proportion.", "The states at the Fermi level are averaged over about 0.1 eV.", "A label such as O1 counts that element's sites, in the structure's order.", "The formation energy is relative to hcp Lu (ferromagnetic in r²SCAN, unlike the real metal; the moments lower that metal by about 25 meV per Lu atom), fcc Rh and O₂ molecules.", "Our list of phases has no other structure of this formula, so none was compared.", "Without a U, r²SCAN can turn an insulating oxide or halide with moments into a metal.", "The calculation leaves out spin–orbit coupling, which is strong on Rh, and can change or remove the moments, and with them the order and any gap.", "r²SCAN can give a metal moments that are too large, or that the real one lacks, and can choose the wrong order."], "caution": "Some of these results are doubtful; see the notes after them.", "structure": {"origin_choice": 2, "cell": {"a": 10.015}, "sites": [["Lu", "16c", 0, 0, 0], ["Rh", "16d", 0.5, 0.5, 0.5], ["O", "8a", 0.125, 0.125, 0.125], ["O", "48f", 0.4119, 0.125, 0.125]], "relaxed_in": "r²SCAN", "before_relaxation": {"source": "a guess, made by putting other elements into another crystal's structure, and relaxing or resizing it with learned potentials", "space_group": "Fd-3m", "origin_choice": 2, "cell": {"a": 9.99}, "sites": [["Lu", "16c", 0, 0, 0], ["Rh", "16d", 0.5, 0.5, 0.5], ["O", "8a", 0.125, 0.125, 0.125], ["O", "48f", 0.4123, 0.125, 0.125]]}}, "values": {"formation_energy_eV_per_atom": -2.289, "energy_above_hull_meV_per_atom": 0, "cohesive_energy_eV_per_atom": 5.87, "band_gap_eV": 0.0, "states_at_fermi_level_per_eV_per_atom": 0.25, "unenhanced_sommerfeld_coefficient_mJ_per_K2_per_mol_of_atoms": 0.59, "density_g_per_cm3": 8.83, "volume_Å3_per_atom": 11.41, "magnetic_order": "ferromagnetic", "kind_of_order_is_decided_in_this_method": true, "net_moment_μB_per_formula_unit": 2.0, "dimensions_of_bonding": 3, "is_polar": false, "nearest_neighbours_Å": {"Rh–O": 1.98, "Lu–O": 2.17}, "neighbours": {"Lu": "8 O (2 at 2.17 and 6 at 2.40 Å) [distorted LuO₈ cube]", "Rh": "6 O at 1.98 Å [RhO₆ octahedron, angles 81 to 99°]", "O1": "4 Lu at 2.17 Å", "O2": "2 Rh at 1.98 Å (127° apart) and 2 Lu at 2.40 Å"}, "shortest_distances_of_other_pairs_Å": {"Lu–Lu": 3.54, "Lu–Rh": 3.54, "Rh–Rh": 3.54}, "lowest_mixture_of_other_formulas": [{"formula": "RhO2", "space_group": "P4_2/mnm", "share_of_atoms": 0.545, "formation_energy_eV_per_atom": -0.956, "structure_is_from": "the Materials Project"}, {"formula": "Lu2O3", "space_group": "Ia-3", "share_of_atoms": 0.455, "formation_energy_eV_per_atom": -3.86, "structure_is_from": "the Materials Project"}], "energy_above_that_mixture_meV_per_atom": -13}, "notes_on_the_results": {"notes": ["Through its 8 O, Lu shares edges with 6 Lu and 6 Rh. Through its 6 O, Rh shares edges with 6 Lu, and corners with 6 Rh (Rh–O–Rh 127°).", "The relaxed crystal is itself among the listed phases, one built by analogy with a form of Y₂Ir₂O₇.", "The Rh ions lie on a symmetry axis and, by a rough count from the net moment, may have their d level partly filled, and no run started from a Jahn–Teller distortion that alternates from ion to ion. So r²SCAN could have missed a gap that needs such a distortion, or an order of the orbitals or charges."]}, "run_times": {"relaxation_and_ground_state": ["The learned potential PET-MAD, first guess at the structure, which DFT may not use (22 atoms): 25 s on 4 vCPUs (Intel Xeon).", "r²SCAN single point, 4 runs (22 atoms): from 12 s (5×5×5 k-mesh, light settings) to 30 s (128 k-points, spin-polarised, light settings) on 4 vCPUs (Intel Xeon), summing to 85 s.", "r²SCAN single point, 8 runs (spin-polarised): from 6 s (22 atoms, 7×7×7 k-mesh) to 81 s (44 atoms, 256 k-points) on 16 vCPUs, summing to 4.0 min.", "r²SCAN relaxation, 3 runs (spin-polarised): from 20 s (22 atoms, 6×6×6 k-mesh, 5 steps) to 1.7 min (44 atoms, 72 k-points, 6 steps) on 16 vCPUs, summing to 2.5 min.", "r²SCAN single point with band energies, 3 runs (22 atoms, 8×8×8 k-mesh, spin-polarised): from 6 s (bands at 13 k-points) to 28 s (bands at 45 k-points) on 16 vCPUs, summing to 41 s.", "Together these used 2.0 vCPU-hours."]}}